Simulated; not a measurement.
{"formula": "HfTiSbAs", "space_group": "P-3m1", "property": "electric field gradients and quadrupole couplings", "method": {"name": "r²SCAN", "program": "dft", "known_error": "In our tests on 74 crystals, 83 quadrupole couplings of various elements lay typically 10% from the measured ones, and within 25% four times in five, though small ones can be far off."}, "notes": ["The gradients are for atoms at rest. Vzz is the tensor's principal value of largest size. A coupling is the size of eQVzz/h, for the isotope's tabulated quadrupole moment Q (Stone, IAEA, INDC(NDS)-0833, 2021). A site's number counts its element's sites in the structure's order.", "Spin–orbit coupling is left out, which can move the gradients at and beside Hf and Sb. In our tests it moved some heavy elements' by next to nothing, and Bi's in Bi₂Se₃ by over half."], "caution": "Some of these results are doubtful; see the notes after them.", "values": {"sites": {"Hf": {"Vzz_1e21_V_per_m2": -5.61, "asymmetry": 0.0, "isotope": "177Hf", "quadrupole_coupling_size_MHz": 457, "highest_NQR_line_MHz": 98.0}, "Ti": {"Vzz_1e21_V_per_m2": -1.11, "asymmetry": 0.0, "isotope": "49Ti", "quadrupole_coupling_size_MHz": 6.62, "highest_NQR_line_MHz": 1.42}, "Sb": {"Vzz_1e21_V_per_m2": -3.79, "asymmetry": 0.0, "isotope": "121Sb", "quadrupole_coupling_size_MHz": 49.7, "highest_NQR_line_MHz": 14.9}, "As1": {"Vzz_1e21_V_per_m2": 1.6, "asymmetry": 0.0, "Vzz_axis": "along c", "isotope": "75As", "quadrupole_coupling_size_MHz": 12.1, "highest_NQR_line_MHz": 6.03}, "As2": {"Vzz_1e21_V_per_m2": 2.79, "asymmetry": 0.0, "Vzz_axis": "along c", "isotope": "75As", "quadrupole_coupling_size_MHz": 20.9, "highest_NQR_line_MHz": 10.5}}}, "structure": {"cell": {"a": 3.828, "c": 12.868}, "sites": [["Hf", "2d", "1/3", "2/3", 0.1137], ["Ti", "2d", "1/3", "2/3", 0.3994], ["Sb", "2d", "1/3", "2/3", 0.7383], ["As", "1a", 0, 0, 0], ["As", "1b", 0, 0, 0.5]], "relaxed_in": "r²SCAN", "starting_structure": "a calculated one from the Open Quantum Materials Database"}, "ground_state": {"method": "r²SCAN", "program": "dft", "energy_above_hull_meV_per_atom": 4, "magnetic_order": "none"}, "notes_on_the_results": {"notes": ["By Löwdin's projections, As1's p orbital along the axis of Vzz holds 1.28 electrons, and the two across it 1.28 each on average; As2's p orbital along the axis of Vzz holds 1.32 electrons, and the two across it 1.33 each on average. These counts move charge from anions to cations, so they compare only between sites with like neighbours, and to about 0.03 electron. In our tests an imbalance of under 0.2 electron followed the gradient poorly.", "At Hf, Ti and Sb, a coarser mesh of k-points may change the gradient by up to a quarter, or by 0.04 × 10²¹ V/m² where it is small."]}, "run_times": {"this_property": ["r²SCAN single point with electric field gradients, 2 runs (8 atoms): 7 s (1,445 k-points) and 18 s (3,087 k-points) on 16 vCPUs (AMD EPYC).", "r²SCAN single point (8 atoms, 676 k-points): 48 s on 4 vCPUs (Intel Xeon).", "Together these used 9.9 vCPU-minutes."]}}